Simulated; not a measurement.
{"formula": "Tl3Cu3Ta2S8", "space_group": "C2", "property": "doping limits", "method": {"name": "r²SCAN+rVV10 supercells of the charged native defects, at one k-point, corrected for their size, and set against HSE06's band edges", "program": "VASP 6.6.1, with our DFT code for the band edges and the permittivity, and pydefect 0.10.1 for the correction", "known_error": "Where two crystals' limits differed by 0.75 eV or more, the one with the lower value had reached the higher measured carrier density in 26 of 26 p-type pairs, mostly against three oxides, and 36 of 47 n-type ones, and in wide gaps the limits can be too hopeful by 0.7 eV or more."}, "notes": ["A limit is the Fermi level at which the first of these native defects costs nothing, and says nothing of whether a dopant dissolves or is shallow.", "The remaining notes are on the crystal's structure and ground state.", "r²SCAN+rVV10 puts Cu's and Ag's filled d levels too high, so such a compound's gap is typically 0.6 to 1.1 eV too narrow, and can close.", "With spin–orbit coupling a gap in r²SCAN+rVV10 is usually too narrow, so it needn't be nearer the real one than the gap without."], "structure": {"cell": {"a": 19.234, "b": 5.514, "c": 7.237, "beta": 96.31}, "sites": [["Tl", "2a", 0, 0, 0], ["Tl", "4c", 0.1785, 0.5091, 0.2071], ["Cu", "2b", 0, 0.747, 0.5], ["Cu", "4c", 0.1263, 0.2452, 0.6808], ["Ta", "4c", 0.1317, 0.7449, 0.6911], ["S", "4c", 0.0383, 0.5094, 0.7564], ["S", "4c", 0.0945, 0.9798, 0.436], ["S", "4c", 0.1663, 1.0016, 0.9319], ["S", "4c", 0.2191, 0.4918, 0.6293]], "relaxed_in": "r²SCAN+rVV10", "starting_structure": "a calculated one from the Materials Project"}, "values": {"host_band_gap_eV": 2.62, "p_type_limit_above_valence_band_eV": 0.24, "n_type_limit_below_conduction_band_eV": 0.67, "growth_for_these_limits": "the best for each doping", "are_only_lower_bounds": true}, "ground_state": {"method": "r²SCAN+rVV10", "program": "our DFT code", "energy_above_hull_meV_per_atom": 0, "magnetic_order": "none"}, "notes_on_the_results": {"notes": ["The limits are from vacancies of Tl, Cu, Ta and S; interstitial Tl, Cu, Ta and S; the antisites S on Cu, S on Ta, S on Tl, Cu on S, Ta on S, Ta on Cu, Ta on Tl, Tl on S, Tl on Cu and Cu on Ta. Of the sites of S, only three were calculated. Net charges are in brackets, with any spin. With its electrons paired, each is taken at its usual charges, or, if it has none, at growing charges of both signs, up to one that is too great for it, and beyond 4 only as far as its ions' full charges lead. Unpaired electrons are tried where one of those states has a level for them. A listed state needn't be the defect's stable one anywhere in the gap, and at a high charge may include carriers that the host traps beside it. The supercell has 64 atoms, and its images lie 11.7 Å apart. There, at one mean-value k-point, away from Γ, VASP relaxed 182 defect structures with PBEsol, and then, with r²SCAN+rVV10, each defect's best at each charge that it held. A relaxation stops, often at its first step in the second functional, once it is predicted to gain under 4 meV more in the first or 8 meV in the second, and that gain is counted. One that runs out of steps may have up to 50 meV left. The size correction (after Kumagai and Oba) uses a static permittivity of 13.4 to 18.8 by axis.", "Aligned by the mean electrostatic potential, HSE06's valence-band top lies 0.49 eV below r²SCAN+rVV10's, and its conduction-band bottom 0.17 eV above r²SCAN+rVV10's, whose gap is 1.96 eV with the supercell's settings. These values leave out spin–orbit coupling, which narrows the ground state's gap by 0.22 eV. HSE06 can make a gap this wide too narrow, and both limits too hopeful. In our tests the limits were up to 0.7 eV too hopeful in main-group oxides and nitrides, and the gaps fell shortest in salts, while those of titanates and a tantalate were about right. The chemical potentials are bounded by the crystal's competing phases, calculated in our DFT code with r²SCAN+rVV10 at 0 K. Any lower form of its own formula is ignored.", "p-type limit: 0.24 eV, counted from the valence-band top into the gap. With the Fermi level there, interstitial Cu (+) costs nothing. By HSE06's edges that is too near the edge to tell whether p-type doping is hindered. This is in the growth that favours p-type doping most, with chemical potentials, counted from the elements at 0 K, of −0.73 eV for Tl, −0.56 eV for Cu, −3.89 eV for Ta and −0.06 eV for S, in equilibrium with solid Tl₃TaS₄ from the Materials Project, solid TlTaS₃ from the Materials Project and solid Tl₄Ta₂S₁₁ from the Materials Project.", "In that growth, with the Fermi level at the valence-band top, the formation energies, in the order in which the donors would pin it, are −0.24 eV for interstitial Cu (+), 0.14 eV for interstitial Tl (+), 0.79 eV for interstitial Tl (3+), 0.59 eV for interstitial Tl (2+, spin 1/2), 0.60 eV for Tl on Cu (2+), 1.07 eV for S on Ta (3+), 0.78 eV for S on Ta (2+, spin 1/2), 2.15 eV for interstitial Ta (5+), 1.35 eV for Tl on S (3+), 1.86 eV for interstitial Ta (4+, spin 1/2), 2.10 eV for Ta on Tl (4+), 0.71 eV for S on Cu (+), 2.17 eV for Ta on Tl (3+, spin 1/2), 2.25 eV for Ta on Cu (3+, spin 1/2), 2.00 eV for the S vacancy (2+), 2.03 eV for Tl on S (2+, spin 1/2), 2.26 eV for Ta on Cu (2+), 6.09 eV for Ta on S (5+), 1.37 eV for S on Tl (+), 1.41 eV for S on Ta (+), 6.16 eV for Ta on S (4+, spin 1/2), 6.50 eV for Ta on S (3+), 2.47 eV for the S vacancy (+, spin 1/2), 2.71 eV for Tl on S (+), 2.83 eV for Cu on S (+), 2.98 eV for Ta on Cu (+, spin 1/2), 7.21 eV for Ta on S (2+, spin 1/2) and 8.33 eV for Ta on S (+, spin 1). Where a defect costs more at a greater charge, by these energies it never takes that charge with the Fermi level in the gap. For a lower form of Ta on S (3+), a lower form of Ta on S (5+) and Ta on S (7+) there is only a rough estimate from PBEsol, by which each would pin the Fermi level later. Interstitial Cu (+) has 3 S at 2.21 to 2.24 Å.", "n-type limit: 0.67 eV, counted from the conduction-band bottom into the gap. With the Fermi level there, the Cu vacancy (−) and the Tl vacancy (−) cost nothing. This is in the growth that favours n-type doping most, with chemical potentials, counted from the elements at 0 K, of −0.28 eV for Tl, 0.00 eV for Cu, −2.18 eV for Ta and −0.87 eV for S, in equilibrium with elemental Cu and solid Tl₂Ta₃S₆ (structure by analogy).", "In that growth, with the Fermi level at the conduction-band bottom, the formation energies, in the order in which the acceptors would pin it, are −0.67 eV for the Cu vacancy (−), −0.67 eV for the Tl vacancy (−), −1.90 eV for Cu on Ta (4−), −1.18 eV for Cu on Ta (3−, spin 1/2), −1.65 eV for the Ta vacancy (5−), −0.92 eV for the Ta vacancy (4−, spin 1/2), 0.07 eV for S on Ta (5−), 0.53 eV for S on Ta (4−, spin 1/2), 0.70 eV for S on Ta (3−), 0.61 eV for interstitial S (2−), 1.86 eV for Tl on S (3−), 1.86 eV for the S vacancy (3−, spin 1/2), 2.67 eV for Cu on S (4−, spin 1/2), 2.25 eV for Cu on S (3−), 1.62 eV for S on Ta (2−, spin 1/2), 1.76 eV for the S vacancy (2−), 1.95 eV for Tl on S (2−, spin 1/2), 2.22 eV for Cu on S (2−, spin 1/2), 6.65 eV for Ta on S (4−, spin 3/2), 1.67 eV for interstitial S (−, spin 1/2), 6.19 eV for Ta on S (3−), 2.15 eV for Tl on S (−), 2.34 eV for the S vacancy (−, spin 1/2), 2.49 eV for Cu on S (−), 2.69 eV for S on Ta (−), 6.24 eV for Ta on S (2−, spin 1/2) and 6.63 eV for Ta on S (−, spin 2). Where a defect costs more at a greater charge, by these energies it never takes that charge with the Fermi level in the gap. For a lower form of S on Ta (5−), a lower form of Ta on S (3−) and a lower form of Ta on S (4−, spin 3/2) there is only a rough estimate from PBEsol, by which each would pin the Fermi level later. Around the Cu vacancy (−), its 4 nearest S (at first 2.31 to 2.34 Å away) move by up to 0.2 Å outwards, and its 2 nearest Ta (at first 2.76 Å away) move about 0.05 Å inwards.", "S on Cu (3+), S on Cu (2+), S on Tl (3+), S on Tl (2+), Cu on S (3+), Cu on S (2+), Ta on Cu (4+) and Tl on Cu (+) are left out, since each doesn't hold that charge here, and takes electrons from the valence band or from distant atoms. S on Ta (7−) and S on Ta (6−) are left out, since each doesn't hold that charge here, and gives electrons to the conduction band or to distant atoms. Whether a defect holds a charge was tested only in PBEsol or r²SCAN, so a state that is left out might be held with the Fermi level between r²SCAN's band edge and HSE06's. The p-type limit lies beyond r²SCAN's own band edge, so such a state could pin the Fermi level sooner. Cu on Tl wasn't calculated, being neutral at the ions' usual charges. But such an added ion may take another charge, so a limit may be too hopeful. A hole or an electron in a wide orbital that is made of a band's own states is taken to move with that band's edge from r²SCAN to HSE06. The formation energies above include that change, which is 0.98 eV for interstitial Tl (3+), 0.49 eV for interstitial Tl (2+, spin 1/2), 0.98 eV for S on Ta (3+), 0.49 eV for S on Ta (2+, spin 1/2) and 0.17 eV for Ta on S (4−, spin 3/2)."]}, "run_times": {"this_property": ["Our DFT code, r²SCAN single point (16 atoms, 30 k-points): 19 s on 4 vCPUs (AMD EPYC).", "Our DFT code, r²SCAN single point (16 atoms, 135 k-points): 12 s on 16 vCPUs (AMD EPYC).", "Our DFT code, r²SCAN single point with band energies, 2 runs (16 atoms, 30 k-points): 11 s (bands at 27 k-points) and 27 s (bands at 79 k-points) on 16 vCPUs (AMD EPYC).", "Our DFT code, HSE06 single point with band energies (16 atoms, 30 k-points, bands at 2 k-points): 3.1 min on 16 vCPUs (Intel Xeon).", "Our DFT code, r²SCAN single point with band energies (16 atoms, 48 k-points, bands at 4 k-points): 36 s on 4 vCPUs (Intel Xeon).", "Our DFT code, r²SCAN DFPT Γ-point phonons, permittivity and Born charges with their ground state (16 atoms, 48 k-points, further k-points of its own for the field's response): 2.4 min on 16 vCPUs (Intel Xeon).", "Our DFT code, r²SCAN DFPT Γ-point phonons with their ground state (16 atoms, 162 k-points): 4.1 min on 16 vCPUs (Intel Xeon).", "pydefect, finite-size charge corrections, 249 runs: 1 to 4 s each on 4 vCPUs, summing to 12 min.", "Its runs, timed or not, include those on the perfect crystal, and any on an element, but not those behind its hull of competing phases."]}}